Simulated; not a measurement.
{"formula": "AgMnTe2", "space_group": "Ibam", "property": "one free layer's structure and bands, and the energy to peel it off the crystal", "method": {"name": "r²SCAN+rVV10", "program": "dft", "known_error": "Layers with moments or a Hubbard U are all but untested against measurement, and in our tests of r²SCAN+rVV10 on others its exfoliation energies lay within the wide scatter of measurements for three crystals and 35% under the one measurement for a fourth, and of gapless layers only graphene has been compared, whose work function it put 0.3 eV too low."}, "notes": ["Energies are for each Å² that the layer has in the crystal.", "The layer's values leave out spin–orbit coupling.", "The free layer keeps the order of spins that it has within the crystal, and no other was tried.", "r²SCAN can give a metal moments that the real one lacks, so the layer's may be false, and so may the bands that it has with them.", "The shortest contact between the crystal's layers is Te–Te.", "The layer was relaxed with about 14 Å of vacuum between its images, keeping its symmetry, and wasn't tested for distortions or unstable vibrations. Its cell is converged to about 0.3% by its stress, with any steps made between relaxations in fixed cells.", "The space group and the ground state are the bulk crystal's, as are the sizes of the errors in the later notes, though their warnings about the method hold for the layer too.", "The remaining notes are on the crystal's structure and ground state.", "r²SCAN+rVV10 can give a metal moments that are too large, or that the real one lacks, and can choose the wrong order."], "values": {"exfoliation_energy_meV_per_Å2": 24.0, "exfoliation_energy_meV_per_atom": 110, "layer_band_gap_eV": 0.0, "layer_states_at_fermi_level_per_eV_per_atom": 0.3, "layer_gap_of_one_spin_eV": 1.45, "layer_work_function_eV": 5.35, "layer_magnetic_order": "ferromagnetic", "layer_net_moment_μB_per_formula_unit": 4.0, "layer_thickness_between_outermost_nuclei_Å": 3.56, "layer_strain_when_freed_percent": {"least": -2.0, "greatest": -1.1}, "layer_spacing_in_the_crystal_Å": 5.99, "shortest_contact_between_layers_Å": 3.92}, "structure": {"free_layer": {"layer_group_in_its_standard_setting": "pmaa", "cell": {"a": 5.883, "b": 6.045, "gamma": 90.0}, "columns": ["element", "x", "y", "height_Å", "moment_within_its_sphere_μB"], "atoms": [["Ag", 0.0, 0.25, 0.0, -0.01], ["Ag", 0.0, 0.75, 0.0, -0.01], ["Mn", 0.5, 0.25, 0.0, 4.02], ["Mn", 0.5, 0.75, 0.0, 4.02], ["Te", 0.2788, 0.0, -1.78, -0.1], ["Te", 0.7212, 0.5, -1.78, -0.1], ["Te", 0.2788, 0.5, 1.78, -0.1], ["Te", 0.7212, 0.0, 1.78, -0.1]], "relaxed_in": "r²SCAN+rVV10"}, "bulk_crystal": {"cell": {"a": 6.003, "b": 11.981, "c": 6.111}, "sites": [["Ag", "4a", 0, 0, 0.25], ["Mn", "4b", 0.5, 0, 0.25], ["Te", "8j", 0.2244, 0.355, 0]], "relaxed_in": "r²SCAN+rVV10", "starting_structure": "a calculated one from the Alexandria database"}}, "ground_state": {"method": "r²SCAN+rVV10", "program": "dft", "energy_above_hull_meV_per_atom": 75, "magnetic_order": "ferromagnetic"}, "notes_on_the_results": {"notes": ["The layer is a half-metal, whose Fermi level lies in the gap of one spin."]}, "run_times": {"this_property": ["r²SCAN+rVV10 single point, 7 runs (8 atoms, spin-polarised): from 17 s (81 k-points, cell with vacuum) to 82 s (891 k-points) on 16 vCPUs, summing to 6.2 min.", "r²SCAN+rVV10 relaxation in a fixed cell, 4 runs (8 atoms, 81 k-points, spin-polarised, cell with vacuum): from 27 s to 44 s (both of those: 4 steps) on 16 vCPUs (Intel Xeon), summing to 2.4 min.", "r²SCAN+rVV10 single point with band energies, 3 runs (8 atoms, 90 k-points, spin-polarised, cell with vacuum): from 27 s (bands at 15 k-points) to 48 s (bands at 110 k-points) on 16 vCPUs (Intel Xeon), summing to 1.9 min.", "Together these used 2.8 vCPU-hours."]}}